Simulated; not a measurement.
{"formula": "Y6AsP3Se2", "space_group": "C2/m", "property": "plasma frequency and Fermi velocity", "method": {"name": "r²SCAN", "program": "The DFT code and BoltzTraP2 26.3.1", "known_error": "In our tests on 28 metals, its plasma frequencies missed the measured ones by 13% in the median and were mostly too high, most of all in the magnets Fe and FeSn, at 1.7 and 2.6 times the measured."}, "notes": ["BoltzTraP2 interpolated the bands from 614 irreducible k-points. The sums over the Fermi surface are at 300 K, without spin–orbit coupling. The plasma frequency is Drude's, unscreened. All electrons are taken to have one mean free path λ, which isn't calculated. Correlations that make electrons heavier are left out."], "structure": {"cell": {"a": 17.682, "b": 4.04, "c": 8.135, "beta": 103.71}, "sites": [["Y", "4i", 0.1617, 0, 0.595], ["Y", "4i", 0.1678, 0, 0.0717], ["Y", "4i", 0.4964, 0, 0.2517], ["As", "2a", 0, 0, 0], ["P", "2c", 0, 0, 0.5], ["P", "4i", 0.3322, 0, 0.1668], ["Se", "4i", 0.3321, 0, 0.6639]], "relaxed_in": "r²SCAN", "starting_structure": "a calculated one from the Alexandria database"}, "values": {"plasma_frequency_eV": 4.12, "rms_fermi_velocity_1e5_m_per_s": 7.64, "resistivity_times_mean_free_path_1e-16_ohm_m2": 22.8, "lowest_plasma_frequency_eV": 3.86, "highest_plasma_frequency_eV": 4.31, "resistivity_times_mean_free_path_along_best_axis_1e-16_ohm_m2": 20.8, "resistivity_times_mean_free_path_along_worst_axis_1e-16_ohm_m2": 24.8}, "ground_state": {"method": "r²SCAN", "program": "dft", "energy_above_hull_meV_per_atom": 0, "magnetic_order": "none"}, "notes_on_the_results": {"notes": ["The plasma frequency is 4.31 eV along b, 4.16 at 10° from [101] and 3.86 at 23° from c, with a root mean square of 4.12. On their own k-mesh, these sums have 0.26 states per eV and atom at the Fermi level.", "The resistivity times λ is 20.8 × 10⁻¹⁶ Ω m² along b, 23.1 at 31° from [101] and 24.8 at 11° from [10−1], with a harmonic mean of 22.8."]}, "run_times": {"this_property": ["r²SCAN single point with band energies, 5 runs (12 atoms, 160 k-points): from 12 s (bands at 86 k-points) to 30 s (bands at 320 k-points) on 16 vCPUs (AMD EPYC), summing to 96 s.", "BoltzTraP2, band interpolation and Boltzmann transport, 3 runs (12 atoms, 3 bands): from 4 s (86 irreducible k-points) to 4 s (614 irreducible k-points) on 4 vCPUs (Intel Xeon), summing to 12 s.", "Together these used 26 vCPU-minutes."]}}